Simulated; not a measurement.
{"formula": "PtSb2", "space_group": "Pnnm", "property": "Mössbauer parameters", "of": {"nucleus": "121Sb"}, "method": {"name": "r²SCAN", "program": "dft", "known_error": "In our tests its isomer shifts missed 16 measured ones by 0.5 mm/s on average, and its quadrupole couplings missed 83 measured ones of various elements, three of them Sb's, by 10% in the median."}, "notes": ["The parameters are for atoms at rest. Velocities are for the γ ray of 37.13 keV. The coupling is eQVzz, for the ground level's tabulated quadrupole moment Q of −543 mb (Stone, IAEA, INDC(NDS)-0833, 2021).", "The isomer shift is against InSb, from the density at the nucleus by a straight line that is fitted to the measured shifts of 16 sites. In our tests that line put InSb itself at +0.47 mm/s, and not at zero. How well it ranks similar crystals hasn't been tested.", "Spin–orbit coupling is left out, which can move the gradients at and beside Pt and Sb. In our tests it moved some heavy elements' by next to nothing, and Bi's in Bi₂Se₃ by over half."], "caution": "The crystal's structure or ground state is in some doubt; see the notes after the results.", "values": {"sites": {"Sb": {"isomer_shift_mm_per_s": -0.3, "quadrupole_coupling_mm_per_s": -3.54, "Vzz_1e21_V_per_m2": 8.08, "asymmetry": 0.27, "Vzz_axis": "towards a neighbouring Sb"}}}, "structure": {"cell": {"a": 5.335, "b": 6.508, "c": 4.117}, "sites": [["Pt", "2a", 0, 0, 0], ["Sb", "4g", 0.2148, 0.3701, 0]], "relaxed_in": "r²SCAN", "starting_structure": "a calculated one from the Alexandria database"}, "ground_state": {"method": "r²SCAN", "program": "dft", "energy_above_hull_meV_per_atom": 7, "magnetic_order": "none"}, "notes_on_the_results": {"notes": ["By Löwdin's projections, Sb's valence shell holds 1.71 s and 3.30 p electrons, of which the p orbital along the axis of Vzz holds 1.01 electrons, and the two across it 1.15 each on average. These counts move charge from anions to cations, so they compare only between sites with like neighbours, and to about 0.03 electron. In our tests an imbalance of under 0.2 electron followed the gradient poorly. In a few test crystals an s electron was worth about −19 mm/s of shift, and a p electron +1.", "The remaining notes are on the crystal's structure and ground state.", "The crystal lies 7 meV per atom above another structure of this formula, a measured one (COD 9012348) in space group Pa-3."]}, "run_times": {"this_property": ["r²SCAN single point with electric field gradients (6 atoms, 2,772 k-points): 15 s on 16 vCPUs (AMD EPYC).", "r²SCAN single point with electric field gradients (6 atoms, 1,232 k-points): 26 s on 4 vCPUs (AMD EPYC).", "r²SCAN single point (6 atoms, 630 k-points): 20 s on 4 vCPUs (AMD EPYC).", "Together these used 7.1 vCPU-minutes."]}}